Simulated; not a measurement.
{"property": "XPS core-level shifts at a defect", "host": "α-Al₂O₃", "formula": "Al2O3", "space_group": "R-3c", "defect": "La on a site of Al next to an interstitial O", "symbol": "La_Al–O_i(-2)", "charge": -2, "series": ["Core-level shifts of the host's atoms around a guest on a site of Al next to an interstitial O in α-Al₂O₃"], "method": "Every value is calculated by DFT, and not measured, in the plane-wave PAW program VASP 6.6.1. The cell has 190 sites, on a lattice from r²SCAN in our DFT code, with one mean-value k-point, a cutoff of 410 eV and the PAW files Al_GW, La and O. The start is the lowest state of this charge in an earlier search of many sites, shapes and spins, in r²SCAN and HSE06. Its relaxation is in the meta-GGA r²SCAN, as a closed shell. That state's bonds, charges and core levels are used to choose at most three atoms, within 5.5 Å of the defect. On that structure, r²SCAN, the screened hybrid HSE06 and the GGA PBEsol give each one's binding energy as the difference of two total energies (ΔSCF), without and with a whole core hole. Its electron leaves the cell, the valence electrons relax, and the atoms and the other core electrons are held. The hole has no spin, and there is no spin–orbit coupling. Such an energy holds a constant of the PAW file, so only its shift is given, from a reference in the same supercell. Our own code aligns each cell with the perfect one by its far atoms' core levels, and takes out the potential of a charged defect's images, as Kumagai and Oba's point charges (Phys. Rev. B 89, 195205) in the crystal's calculated static permittivity. Bader charges are from critic2, with the smooth valence density summed in the whole density's basins, so they can differ from all-electron ones. The warm-ups start from neutral atoms' density, which in a charged cell draws a harmless warning from VASP's mixer (BRMIX).", "definitions": "A positive shift is to a higher binding energy. It's that between two peaks of one sample, with one Fermi level, in the limit of few defects. A defect that moves the Fermi level also moves all the peaks together, which isn't counted. A charged defect's own potential is counted, with no screening by free carriers or by a nearby defect of the other sign. The initial-state part is from the Kohn–Sham core level in the ground state, and the screening part is the rest, which is negative where the electrons screen the hole better than at the reference. The final state is the one that an SCF with a closed shell reached, and there are no satellites, widths or intensities. Few atoms lie beside a dilute defect, so a shift doesn't show that its peak could be seen. A small v is a vacancy.", "lab_check": "This method missed its lab check, whose mark was a mean miss of 25%. On 36 shifts of a host's atom with one or two known bonds changed, r²SCAN's mean miss was 0.63 eV, or 56% of the measured shifts' mean size (59% in HSE06 and 52% in PBEsol). Of the 34 that were measured at 0.3 eV or more, it gave 33 the right sign and 1 almost no shift, but it gave the smaller shift of Si–H in silicon the wrong sign. All are lines of O, C, Si, Ge or As, so no metal's line was checked, and none was measured at a lone defect in a bulk crystal. They are of the same bond at a surface, at an interface or in a film, where its strain, screening and charge differ. Our shift was too large in 13 of the 14 where our defect was charged (mostly O–H), and too small in 15 of the 22 where it was neutral. On 6 shifts between two forms of a guest, mostly in heavily doped or implanted samples, r²SCAN's mean miss was 2.55 eV (89%), with every sign right. Most of that miss is from two shifts in SiO₂ between forms of opposite charge, which it made about 2.5 times too large.", "known_error": "In our tests in r²SCAN, a cell about twice as large moved 35 shifts at 16 charged defects by a mean 0.02 eV (1.5% of their mean size) and at most 0.08, and 12 shifts at 6 neutral ones by a mean 0.04 eV (6%) and at most 0.15, at a deep defect in silicon. A cutoff of 600 eV with harder PAW files for the light elements moved 20 shifts by a mean 0.01 eV (0.7%). Like atoms' core levels in the perfect cells differ by up to 0.04 eV, and mostly by under 0.01, so a shift of under 0.1 eV means little. Searching 61 defects again, with three times the random moves, found a lower state at 7 of their 183 stable charges (4%).", "notes": ["La's own line isn't given, as charge that falls into its 4f shell splits that line.", "In our tests on a few gas molecules, the frozen core of this PAW file for Al put two Al 2p shifts a mean 0.15 eV (12%) off all-electron ΔSCF's in PySCF."], "lines": [{"line": "O 1s", "atom": "O1", "which": "part of the defect itself, on no site of O's own or sharing one", "neighbours_in_r²SCAN": "4 Al at 1.86 to 1.90 Å and 4 O at 2.19 to 2.40 Å", "Bader_charge_in_r²SCAN_e": -1.66, "against": "the line of O in the perfect crystal", "shift_eV": {"r²SCAN": -2.11, "HSE06": -2.08, "PBEsol": -2.02}, "agreement_between_methods": "The three methods agree on the sign. They span 0.09 eV, or 4% of their mean size.", "parts_in_r²SCAN_eV": {"initial_state": -2.19, "screening": 0.08}, "alignment_and_images_included_in_r²SCAN_eV": -0.39, "reference_sites_in_r²SCAN": [{"neighbours": "4 Al at 1.86 to 1.97 Å", "Bader_charge_e": -1.67}]}, {"line": "Al 2p", "atom": "Al19", "which": "the Al whose bonds the defect changes most, or one of several such, which is on or near a site of its own, 3.9 Å from the nearest part of the defect", "neighbours_in_r²SCAN": "6 O at 1.77 to 2.31 Å", "Bader_charge_in_r²SCAN_e": 2.5, "against": "the line of Al in the perfect crystal", "shift_eV": {"r²SCAN": -0.7, "HSE06": -0.68, "PBEsol": -0.68}, "agreement_between_methods": "The three methods agree on the sign. They span 0.02 eV, or 3% of their mean size.", "parts_in_r²SCAN_eV": {"initial_state": -0.71, "screening": 0.01}, "alignment_and_images_included_in_r²SCAN_eV": -0.33, "reference_sites_in_r²SCAN": [{"neighbours": "6 O at 1.86 to 1.97 Å", "Bader_charge_e": 2.51}]}, {"line": "Al 2p", "atom": "Al17", "which": "of the Al at and around the defect, the one with the largest initial-state shift, which is on or near a site of its own, 3.3 Å from the nearest part of the defect", "neighbours_in_r²SCAN": "6 O at 1.86 to 1.92 Å", "Bader_charge_in_r²SCAN_e": 2.51, "against": "the line of Al in the perfect crystal", "shift_eV": {"r²SCAN": -0.96, "HSE06": -0.96, "PBEsol": -0.93}, "agreement_between_methods": "The three methods agree on the sign. They span 0.03 eV, or 3% of their mean size.", "parts_in_r²SCAN_eV": {"initial_state": -0.95, "screening": -0.01}, "alignment_and_images_included_in_r²SCAN_eV": -0.34, "reference_sites_in_r²SCAN": [{"neighbours": "6 O at 1.86 to 1.97 Å", "Bader_charge_e": 2.51}]}], "structure_in_r²SCAN": {"shape": "One O lies between the sites, with 4 Al at 1.86 to 1.90 Å and 4 O at 2.19 to 2.40 Å. One La lies 0.57 Å from a 6-fold site of Al, with 9 O at 2.15 to 2.89 Å. One O lies between the sites, with 4 Al at 1.82 to 2.08 Å and 3 O at 2.19 to 2.30 Å. A 4-fold site of O is empty, 1.26 Å from the O, 4.01 Å from the La and 1.06 Å from the O.", "largest_force_eV_per_Å": 0.03, "nearest_and_most_shifted_atoms": {"columns": "atom, x, y and z (Å from the defect's middle), Bader charge (e), and initial-state shift (eV; Al 2p and O 1s) from its own site in the perfect crystal, or for one of the defect's own atoms from its reference", "rows": ["O1 -0.489 -1.125 1.094 -1.66 -2.19", "La2 2.401 2.088 -0.259 +2.04 –", "O3 -1.248 -0.479 -0.857 -1.65 -2.04", "Al4 0.011 -1.814 -0.555 +2.51 -0.48", "Al5 -2.239 -0.581 0.692 +2.51 -0.59", "Al6 -0.045 0.760 -1.439 +2.50 -0.86", "Al7 0.062 0.620 1.494 +2.50 -0.63", "Al8 -0.058 -1.889 2.782 +2.51 -0.59", "O9 1.180 0.303 0.055 -1.59 -0.73", "Al10 -2.167 -0.597 -2.724 +2.51 -0.42", "O11 1.481 4.008 0.045 -1.58 -0.77", "O12 4.538 2.064 0.017 -1.58 -0.82", "O13 -1.619 1.122 -2.331 -1.67 -1.07", "O14 1.208 -0.536 2.409 -1.67 -1.02", "O15 -1.850 -2.124 2.546 -1.65 -1.96", "O16 -1.442 -2.216 -2.351 -1.66 -1.62", "Al17 0.068 -2.029 -3.418 +2.51 -0.95", "O18 0.827 -3.287 -2.176 -1.66 -1.09", "Al19 2.448 -0.657 3.667 +2.50 -0.71", "O20 -0.628 -3.269 4.431 -1.67 -1.01"]}, "primitive_cell_Å": ["-4.7596 0.0000 0.0000", "2.3798 -4.1219 0.0000", "-2.3798 1.3740 4.3321"], "supercell_matrix": [[-2, -3, -1], [0, 2, -1], [3, 0, -1]], "nearest_image_Å": 12.7}, "run_times": ["r²SCAN relaxation in VASP, with core levels and a triplet's single point (191 atoms): 889 s on 16 vCPUs (Intel Xeon).", "r²SCAN relaxation of the perfect cell in VASP, with core levels and Bader charges (190 atoms): 284 s on 16 vCPUs (AMD EPYC).", "r²SCAN single point in VASP, and its Bader charges in critic2, 2 runs (190 to 191 atoms): 223 to 226 s each on 16 vCPUs (AMD EPYC, Intel Xeon).", "r²SCAN single points without a core hole and with each, in VASP, from a semilocal warm-up, 3 runs (190 to 191 atoms): 305 to 876 s each on 16 vCPUs (AMD EPYC).", "HSE06 single point without a core hole, in VASP, from a semilocal warm-up, 2 runs (190 to 191 atoms): 979 to 1,836 s each on 16 vCPUs (AMD EPYC).", "HSE06 single point with a core hole, in VASP, from a semilocal warm-up, 5 runs (190 to 191 atoms): 1,090 to 1,737 s each on 16 vCPUs (AMD EPYC, Intel Xeon).", "PBEsol single points without a core hole and with each, in VASP, from a semilocal warm-up, 3 runs (190 to 191 atoms): 177 to 475 s each on 16 vCPUs (AMD EPYC, Intel Xeon).", "PBEsol single point without a core hole, in VASP, from a semilocal warm-up (190 atoms): 63 s on 16 vCPUs (Intel Xeon)."]}